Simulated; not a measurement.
{"formula": "K3Cu3Th2S7", "space_group": "Cmcm", "property": "a U for most anions' p and metals' d shells, and the gap", "method": {"name": "ACBN0, starting from the crystal as relaxed in r²SCAN", "program": "Octopus 16.4; Quantum ESPRESSO 7.5", "run_in": "PBEsol+U by ACBN0", "as_run": ["Octopus calculated a U, less its J, for each shell below, from its own orbitals and occupations by ACBN0, self-consistently in PBEsol, without spin or spin–orbit coupling and with no atom moved."], "by_quantity": ["band gap: PBEsol with ACBN0's U's"], "in_general": "ACBN0 gives most anions' p shells and most metals' filled or filling d shells a U, from their Hartree–Fock energy, self-consistently in PBEsol without spin–orbit coupling. Its orbitals aren't orthogonalised, which can change gaps by 1 eV. A magnet starts from its ground state's order, and its orbitals' states aren't searched. On 67 crystals, four magnetic, our tests missed measured gaps by 0.5 eV on average, and by up to 2.4. Octopus calculates the U's and the bands, and Quantum ESPRESSO checks the gap with the same U's. Our own scripts read the gaps from them.", "caveats": ["Its structure was published in Pbcn, which lies within 0.1 Å of Cmcm, the group used here."]}, "notes": ["Octopus calculated a U, less its J, for each shell below, from its own orbitals and occupations by ACBN0, self-consistently in PBEsol, without spin or spin–orbit coupling and with no atom moved.", "The band edges were sought on the k-mesh, and at the ground state's own edges and nearest valleys.", "The pseudopotential of Th was made with PBE."], "structure": {"cell": {"a": 4.057, "b": 14.172, "c": 24.698}, "sites": [["K", "4c", 0, 0.0693, 0.25], ["K", "8f", 0, 0.454, 0.5618], ["Cu", "4c", 0, 0.3417, 0.25], ["Cu", "8f", 0, 0.2627, 0.0372], ["Th", "8f", 0, 0.1904, 0.6418], ["S", "4c", 0, 0.7496, 0.25], ["S", "8f", 0, 0.1427, 0.532], ["S", "8f", 0, 0.1819, 0.1196], ["S", "8f", 0, 0.4346, 0.1728]], "relaxed_in": "r²SCAN", "starting_structure": "a calculated one from the Materials Project"}, "values": {"band_gap_by_ACBN0_in_eV": 1.83, "mean_U_of_the_most_electronegative_anion's_p_shell_by_ACBN0_in_eV": 2.1}, "notes_on_the_results": {"notes": ["Hubbard U: Cu1 3d 3.37, Cu2 3d 3.59, S1 3p 2.57, S2 3p 2.30, S3 3p 1.82 and S4 3p 1.83 eV. No other shell gets one. A state counts towards a U by its share on that shell, so the U is smaller, often by half, where the shell's band mixes with another.", "Band gap: those U's give 1.83 eV (Quantum ESPRESSO, which checks it, gives 1.85 eV). It is direct. In plain PBEsol, on the same structure, the gap is 1.29 eV.", "The norm-conserving pseudopotential of Th is in-house."]}, "run_times": {"this_calculation": ["Octopus, PBEsol ACBN0 self-consistent DFT+U ground state with a second run without U (30 atoms, 16 k-points, 24×44×146 real-space grid): 6.1 h on 32 vCPUs (Intel Xeon)."]}}